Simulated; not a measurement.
{"formula": "Cs2Na2ZrTe4", "space_group": "C222", "property": "refractive index and optical absorption", "method": {"name": "r²SCAN+rVV10 by independent particles, moved to HSE06's gap, without excitons, local fields, phonons or spin–orbit coupling", "program": "dft", "known_error": "In our tests on 54 crystals with direct gaps over 1.2 eV, it missed the refractive index measured below the gap by 3% on average, while Abbe numbers were about a quarter too high, and absorption near the edge was often only half the measured."}, "notes": ["If p, d or f levels of Te form a band edge, spin–orbit coupling mixes them, which can brighten a weak or forbidden transition, though not one that parity forbids, and can shrink the spread between polarisations.", "The onsets share the error of HSE06's gap. In our tests on 150 semiconductors to which it gave 1 to 4 eV, HSE06 missed the measured gap by 0.3 eV on average, and was up to about 1 eV too narrow in ionic ones.", "Coordinates of k are in the reciprocal axes of the conventional cell.", "The remaining notes are on the crystal's structure and ground state.", "The gap in r²SCAN+rVV10 is typically 20 to 30% too narrow, by our tests."], "structure": {"cell": {"a": 7.18, "b": 15.061, "c": 7.098}, "sites": [["Cs", "4k", 0.25, 0.25, 0.2661], ["Na", "2a", 0, 0, 0], ["Na", "2c", 0.5, 0, 0.5], ["Zr", "2b", 0, 0.5, 0], ["Te", "8l", 0.2187, 0.3901, 0.7816]], "relaxed_in": "r²SCAN+rVV10", "starting_structure": "a calculated one, made by putting other elements into a structure from the Materials Project or the Crystallography Open Database and relaxing it with the learned potential PET-OMat"}, "values": {"refractive_index_at_long_wavelengths": 2.16, "electronic_permittivity": 4.67, "refractive_index_at_589_nm": 2.37, "refractive_index_at_589_nm_by_polarisation": {"along a": 2.36, "along b": 2.43, "along c": 2.31}, "birefringence_at_long_wavelengths": 0.077, "birefringence_at_589_nm": 0.119, "abbe_number": null, "onset_of_direct_absorption_at_1_per_μm_eV": 2.74, "onset_above_band_gap_eV": 0.23, "onset_of_direct_absorption_at_10_per_μm_eV": 2.91, "direct_absorption_at_589_nm_per_μm": 0, "efficiency_of_an_ideal_solar_cell_0.5_μm_thick_by_direct_absorption_percent": 9.0}, "ground_state": {"method": "r²SCAN+rVV10", "program": "dft", "energy_above_hull_meV_per_atom": 32, "magnetic_order": "none"}, "notes_on_the_results": {"notes": ["Every transition is moved up by 0.45 eV, which makes the least direct gap 2.51 eV, as in HSE06. That is also its band gap.", "The transition across r²SCAN+rVV10's least direct gap, at the zone-boundary point k = (0, 0, 0.5), is weak: its Kane energy 2|p|²/m is 0.23 eV, as a mean over polarisations (0.70 along a, 0.00 along b and 0.00 along c). The first transition at that point whose mean Kane energy is 1 eV or more lies 1.32 eV higher.", "Some polarisation reaches 1 per μm at 2.55 eV, and at 2.90 eV all of them do, a spread of 0.35 eV. By axis, it is first reached at 2.55 eV along a, 2.90 eV along b and 2.87 eV along c.", "Up to 10 eV, the mean ε₂, smoothed by 0.1 eV, has peaks of 6.6 at 3.6 eV, 6.2 at 5.7 eV and 5.2 at 6.4 eV.", "The mean index rises by 0.2459 from 656 to 486 nm, for an Abbe number of 5.6, which doesn't count, since the crystal absorbs at or near those wavelengths.", "Sunlight (AM1.5G) offers 6.1 mA/cm² above the band gap of 2.51 eV, of which a film 500 nm thick on a mirror, with no reflection at its front, absorbs 4.5. With only the radiative loss of a perfect absorber with that gap, a film's efficiency would be 9.0%."]}, "run_times": {"this_property": ["HSE06 single point with band energies (9 atoms, 36 k-points, bands at 5 k-points): 22 s on 16 vCPUs (Intel Xeon).", "r²SCAN+rVV10 single point with independent-particle optics (9 atoms, 48 k-points, 125 bands, k·p interpolation between the k-points): 2.5 min on 4 vCPUs (Intel Xeon).", "r²SCAN+rVV10 single point with independent-particle optics (9 atoms, 48 k-points, 1 k-point for the optics, 26 empty bands): 88 s on 4 vCPUs (Intel Xeon).", "Together these used 22 vCPU-minutes."]}}